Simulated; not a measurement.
{"formula": "Ti2Co2Ga", "space_group": "Immm", "property": "electric field gradients and quadrupole couplings", "method": {"name": "r²SCAN", "program": "dft", "known_error": "In our tests on 74 crystals, 83 quadrupole couplings of various elements lay typically 10% from the measured ones, and within 25% four times in five, though small ones can be far off."}, "notes": ["The gradients are for atoms at rest. Vzz is the tensor's principal value of largest size. A coupling is the size of eQVzz/h, for the isotope's tabulated quadrupole moment Q (Stone, IAEA, INDC(NDS)-0833, 2021).", "The remaining notes are on the crystal's structure and ground state.", "r²SCAN puts the magnetic metals Cr, Fe and Co too low in energy beside many of their compounds, so one that has been made can seem unstable, most of all where that element is among its competing phases."], "caution": "Some of these results are doubtful; see the notes after them.", "values": {"sites": {"Ti": {"Vzz_1e21_V_per_m2": 0.85, "asymmetry": 0.88, "isotope": "49Ti", "quadrupole_coupling_size_MHz": 5.06, "highest_NQR_line_MHz": 0.994}, "Co": {"Vzz_1e21_V_per_m2": 5.88, "asymmetry": 0.02, "isotope": "59Co", "quadrupole_coupling_size_MHz": 59.7, "highest_NQR_line_MHz": 12.8}, "Ga": {"Vzz_1e21_V_per_m2": 12.4, "asymmetry": 0.63, "Vzz_axis": "along c", "isotope": "69Ga", "quadrupole_coupling_size_MHz": 51.3, "highest_NQR_line_MHz": 27.3}}}, "structure": {"cell": {"a": 4.028, "b": 4.977, "c": 6.732}, "sites": [["Ti", "4i", 0, 0, 0.2964], ["Co", "4g", 0, 0.2692, 0], ["Ga", "2b", 0, 0.5, 0.5]], "relaxed_in": "r²SCAN", "starting_structure": "a calculated one from the Alexandria database"}, "ground_state": {"method": "r²SCAN", "program": "dft", "energy_above_hull_meV_per_atom": 147, "magnetic_order": "none"}, "notes_on_the_results": {"notes": ["By Löwdin's projections, Ga's p orbital along the axis of Vzz holds 0.88 electrons, and the two across it 1.00 each on average. These counts move charge from anions to cations, so they compare only between sites with like neighbours, and to about 0.03 electron. In our tests an imbalance of under 0.2 electron followed the gradient poorly.", "At Ti and Co, a coarser mesh of k-points may change the gradient by up to a quarter, or by 0.04 × 10²¹ V/m² where it is small.", "Where the asymmetry is near 1, Vzz's sign and axis say little."]}, "run_times": {"this_property": ["r²SCAN single point with electric field gradients (5 atoms, 5,760 k-points): 19 s on 16 vCPUs (AMD EPYC).", "r²SCAN single point with electric field gradients (5 atoms, 3,072 k-points): 33 s on 4 vCPUs (AMD EPYC).", "r²SCAN single point (5 atoms, 1,280 k-points): 25 s on 4 vCPUs (AMD EPYC).", "Together these used 8.9 vCPU-minutes."]}}